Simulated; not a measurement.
{"material": "amorphous SiO₂/largely crystalline HfO₂ with an oxide layer of Hg, at 3.6×10¹⁴ cations/cm²", "family": "thinner and thicker dipole layers between amorphous silica and largely crystalline hafnia", "design": {"dopant": "Hg", "codopant": null, "share": 50, "cations": 4}, "added_cations_1e14_per_cm2": {"Hg": 3.63}, "method": "Learned potentials made this structure. NEP89 quenched the two films, and PET-MAD relaxed them, and then, with every mass set to 25 u, melted the middle of the stack at 5000 K, held it at 3200 K for 4.5 ps, cooled it to 1400 K in 9 ps and then to 100 K, and relaxed it. r²SCAN at 500 eV (PAW, Γ point, dipole correction) then relaxed it for up to 12 steps, towards 0.12 eV/Å. Atoms tagged 0 stayed where the potentials put them, and those tagged 2 moved as one body. The undoped stacks' and crystalline oxides' values were calculated beforehand in the DFT code, with the same PAW files. A threshold shift is the vacuum step of a blank, which is the same stack with a layer of HfO₂, less this stack's. The blank's layer has as many cations as this one. What HSE06 adds to the blank is taken from a blank with eight. No cell was tested for whether bonds still join the silica to the hafnia.", "check_against_measurements": "At this dose the method failed its check. With La, Al and Y, mean shifts from the blank were 0.165 V off, where predicting no shift gives 0.166, though the three came out in the measured order. From the stack with no layer, which wasn't the check's zero, they were 0.05 V off. The measured values were interpolated or scaled from other doses, and the other elements and quantities are unchecked at this one. No measured shift was compared for Hg.", "limits": "There is no silicon channel, gate metal or fixed charge, and the layer was put at the interface by hand. The potentials have no explicit long-range electrostatics. PET-MAD's energies favour large dipoles more than r²SCAN's do, so it probably exaggerates differences between layers. The slab's free faces can set its gap. The melt's height is fixed by an assumed volume for each oxide, which the added thickness mostly repeats.", "note": "This is one small glass. Its step scatters from glass to glass by 0.6 to 1.2 V, depending on the layer, so only the mean of many is a prediction. A state's shares are as the DFT code divides it among the atoms, and another division would give other shares.", "zero_of_the_shifts": "The blank only adds HfO₂ to HfO₂, which should shift nothing, yet its vacuum step lies 0.21 ± 0.05 V from that of the stack with no layer, for an unknown cause. So the zero of these shifts is unsure by about that much, and those from the blank were mostly more negative than the measured ones.", "threshold_shift_of_all_cells_V": {"mean": -0.625, "standard_error": 0.087, "cells": 96, "mean_from_the_stack_with_no_layer": -0.365}, "r2SCAN": {"vacuum_step_hafnia_less_silica_eV": -1.202, "slab_gap_eV": 0.974, "highest_filled_state_shares": {"O": 0.94, "Si": 0.0, "Hf": 0.05, "Hg": 0.01}, "lowest_empty_state_shares": {"O": 0.48, "Si": 0.01, "Hf": 0.03, "Hg": 0.48}, "threshold_shift_V": -0.616, "largest_force_left_eV_per_angstrom": 0.102, "dopants": {"Hg": {"effective_coordination_number": 2.36, "oxygen_bond_angstrom": 2.102, "share_of_its_oxygens_on_Si": 0.4, "share_of_its_oxygens_on_Hf": 0.8}}, "Si_O_Si_bridges": 44, "oxygens_on_one_Si": 8, "O_O_bonds": 0}, "structure_from_the_learned_potentials": {"cell_angstrom": [10.5, 10.5, 28.0], "elements": "O O O Si O O Si Si O O O O O O Si O O Si Si O O O Si O O Si Si Si Si O O O Si Si O O O O O O O O O Si O Si O O O O O O Si Si Si O Si O Si O Si O O Si O Si Si O O O O O O O Hf Hf O O O Hf O O O Hf O Hf Hf O O O O Hf O Hf O O Hf O Hf O Hf O O Hf O Hf O O O O O O Hf O O O O Hf Hf Hf O O O O O Hf O Hf O O O Hf Hf Hf O O Hf O Hf O O O O O O O Hg Hg O O Hg Hg", "tags": "01010100010011000111100111110000001010000111001100110011100000001111001121211112211112222111111121111222212212222111221122211112121121122122112111111111", "positions_angstrom": [[1.491, 1.993, 8.916], [2.792, 3.2, 10.847], [9.067, 2.102, 5.41], [5.565, 0.82, 13.087], [9.126, 8.83, 7.567], [3.613, 8.6, 13.052], [10.117, 4.784, 8.291], [3.852, 3.66, 6.579], [1.049, 8.034, 7.634], [5.557, 8.554, 9.997], [8.272, 7.332, 5.567], [5.706, 0.946, 8.137], [7.53, 2.286, 9.657], [0.389, 10.127, 9.14], [5.2, 6.271, 7.193], [8.322, 10.027, 5.372], [3.523, 3.583, 8.139], [0.718, 0.977, 9.961], [5.268, 5.579, 13.535], [2.171, 6.438, 12.471], [7.855, 8.218, 11.474], [2.605, 4.09, 5.666], [10.39, 8.672, 8.57], [1.76, 0.786, 11.27], [9.893, 7.013, 12.657], [8.846, 2.976, 10.392], [6.724, 9.227, 10.89], [7.583, 3.395, 13.282], [1.323, 4.971, 6.041], [8.034, 4.657, 5.764], [4.728, 7.453, 6.187], [4.507, 6.543, 8.641], [7.152, 0.854, 8.888], [3.943, 8.838, 6.483], [4.838, 6.417, 12.186], [4.949, 4.838, 6.489], [9.669, 4.338, 9.806], [9.481, 3.463, 7.587], [6.614, 1.457, 5.691], [8.233, 0.871, 7.669], [0.058, 4.29, 5.301], [7.516, 10.127, 9.807], [0.134, 5.84, 15.953], [4.191, 7.995, 9.315], [1.112, 4.947, 7.669], [1.286, 8.006, 6.022], [9.926, 1.765, 10.501], [3.853, 1.364, 9.824], [4.82, 10.1, 6.056], [6.773, 6.34, 7.454], [6.697, 4.772, 13.435], [10.012, 7.828, 9.935], [9.26, 3.594, 5.97], [5.319, 1.043, 6.546], [2.935, 2.647, 9.284], [5.242, 0.009, 14.437], [3.179, 1.64, 11.307], [9.29, 6.03, 7.652], [9.034, 8.709, 5.943], [0.013, 8.662, 5.293], [8.076, 6.075, 6.57], [2.578, 8.879, 5.633], [1.52, 6.485, 5.544], [8.101, 0.973, 6.046], [6.153, 10.247, 12.001], [3.456, 7.312, 12.08], [9.517, 8.106, 11.5], [8.746, 3.332, 14.417], [3.565, 8.89, 8.062], [4.25, 2.17, 6.15], [4.114, 1.394, 12.56], [8.334, 3.453, 11.838], [6.801, 5.352, 22.0], [0.588, 10.239, 18.713], [4.089, 5.589, 22.1], [4.459, 8.889, 18.366], [2.943, 5.409, 16.578], [2.998, 0.918, 17.859], [10.111, 9.55, 11.987], [4.205, 1.686, 22.14], [8.113, 0.237, 22.142], [10.445, 7.136, 18.629], [7.666, 3.942, 19.028], [4.849, 1.877, 17.766], [2.211, 10.32, 15.017], [6.87, 7.279, 21.314], [1.306, 3.545, 20.531], [5.167, 7.302, 22.533], [10.386, 3.469, 22.119], [8.298, 10.357, 17.55], [0.211, 8.876, 16.607], [10.353, 3.477, 15.621], [5.28, 6.758, 14.708], [8.481, 2.082, 17.947], [8.166, 1.32, 19.797], [2.034, 7.468, 14.982], [9.463, 9.059, 21.935], [4.97, 6.97, 18.203], [1.407, 7.17, 17.028], [8.158, 7.172, 17.549], [9.523, 8.998, 18.258], [7.929, 8.037, 22.707], [8.216, 6.162, 20.169], [9.079, 5.088, 21.694], [5.596, 1.935, 20.707], [3.028, 3.853, 15.318], [2.619, 2.095, 21.058], [4.799, 5.376, 20.285], [2.831, 8.686, 17.084], [2.234, 5.001, 21.537], [2.883, 10.478, 22.299], [8.388, 8.992, 20.225], [6.291, 3.857, 20.552], [4.13, 4.49, 13.824], [3.214, 9.433, 19.987], [2.252, 3.982, 18.882], [10.162, 6.748, 22.18], [4.078, 8.916, 21.769], [3.692, 8.863, 15.071], [1.356, 0.489, 16.846], [4.536, 3.636, 22.614], [5.397, 10.496, 22.26], [7.924, 3.276, 21.598], [5.601, 0.134, 18.706], [2.348, 6.702, 19.004], [9.03, 5.572, 18.433], [5.0, 3.584, 18.705], [9.29, 1.781, 21.476], [6.794, 2.025, 17.016], [0.111, 0.331, 22.087], [1.62, 2.447, 15.858], [3.736, 5.272, 18.46], [6.733, 0.096, 20.634], [0.851, 6.249, 13.91], [9.469, 3.899, 17.368], [2.782, 7.329, 21.995], [1.592, 0.199, 20.566], [6.614, 2.049, 13.308], [1.198, 6.806, 20.788], [5.703, 8.75, 20.366], [0.229, 1.881, 20.008], [10.389, 5.051, 20.082], [0.74, 8.775, 20.903], [4.353, 2.653, 16.039], [10.018, 1.574, 16.621], [5.189, 9.022, 16.443], [0.985, 9.892, 13.432], [6.915, 10.424, 15.912], [1.188, 4.304, 14.189], [3.173, 7.815, 10.536], [8.513, 8.671, 14.462], [6.606, 6.929, 16.264]]}, "structure_after_r2SCAN": {"cell_angstrom": [10.5, 10.5, 28.0], "elements": "O O O Si O O Si Si O O O O O O Si O O Si Si O O O Si O O Si Si Si Si O O O Si Si O O O O O O O O O Si O Si O O O O O O Si Si Si O Si O Si O Si O O Si O Si Si O O O O O O O Hf Hf O O O Hf O O O Hf O Hf Hf O O O O Hf O Hf O O Hf O Hf O Hf O O Hf O Hf O O O O O O Hf O O O O Hf Hf Hf O O O O O Hf O Hf O O O Hf Hf Hf O O Hf O Hf O O O O O O O Hg Hg O O Hg Hg", "tags": "01010100010011000111100111110000001010000111001100110011100000001111001121211112211112222111111121111222212212222111221122211112121121122122112111111111", "positions_angstrom": [[1.491, 1.993, 8.916], [2.779, 3.159, 10.86], [9.067, 2.102, 5.41], [5.474, 0.773, 12.969], [9.126, 8.83, 7.567], [3.197, 8.339, 12.906], [10.117, 4.784, 8.291], [3.852, 3.66, 6.579], [1.049, 8.034, 7.634], [5.379, 8.537, 10.043], [8.272, 7.332, 5.567], [5.706, 0.946, 8.137], [7.502, 2.277, 9.661], [0.355, 10.127, 9.145], [5.2, 6.271, 7.193], [8.322, 10.027, 5.372], [3.523, 3.583, 8.139], [0.671, 0.995, 9.93], [4.914, 5.391, 13.324], [1.839, 6.168, 12.121], [7.661, 8.13, 11.391], [2.605, 4.09, 5.666], [10.39, 8.672, 8.57], [1.67, 0.754, 11.251], [9.611, 6.94, 12.624], [8.812, 3.002, 10.359], [6.609, 9.208, 10.797], [7.348, 3.403, 13.118], [1.323, 4.971, 6.041], [8.034, 4.657, 5.764], [4.728, 7.453, 6.187], [4.507, 6.543, 8.641], [7.152, 0.854, 8.888], [3.943, 8.838, 6.483], [4.505, 6.227, 11.984], [4.949, 4.838, 6.489], [9.661, 4.354, 9.808], [9.481, 3.463, 7.587], [6.614, 1.457, 5.691], [8.233, 0.871, 7.669], [0.058, 4.29, 5.301], [7.46, 10.046, 9.717], [-0.286, 5.412, 15.59], [4.087, 7.961, 9.285], [1.112, 4.947, 7.669], [1.286, 8.006, 6.022], [9.888, 1.792, 10.488], [3.822, 1.324, 9.827], [4.82, 10.1, 6.056], [6.773, 6.34, 7.454], [6.433, 4.764, 13.287], [9.944, 7.803, 9.918], [9.26, 3.594, 5.97], [5.319, 1.043, 6.546], [2.94, 2.637, 9.284], [5.326, -0.14, 14.274], [3.1, 1.576, 11.29], [9.29, 6.03, 7.652], [9.034, 8.709, 5.943], [0.013, 8.662, 5.293], [8.076, 6.075, 6.57], [2.578, 8.879, 5.633], [1.52, 6.485, 5.544], [8.101, 0.973, 6.046], [6.065, 10.306, 11.824], [3.119, 7.11, 11.858], [9.303, 8.064, 11.421], [8.416, 3.25, 14.315], [3.565, 8.89, 8.062], [4.25, 2.17, 6.15], [3.941, 1.246, 12.596], [8.238, 3.545, 11.768], [6.323, 4.863, 21.719], [0.191, 9.758, 18.355], [3.61, 5.1, 21.819], [4.032, 8.432, 18.135], [2.493, 4.89, 16.307], [2.639, 0.516, 17.636], [9.829, 9.512, 11.929], [3.727, 1.197, 21.859], [7.634, -0.252, 21.861], [10.039, 6.665, 18.365], [7.294, 3.452, 18.746], [4.532, 1.388, 17.467], [1.938, 9.933, 14.891], [6.392, 6.79, 21.033], [0.828, 3.056, 20.25], [4.689, 6.813, 22.252], [9.908, 2.98, 21.838], [7.974, 9.76, 17.175], [-0.308, 8.271, 16.27], [10.054, 3.137, 15.422], [4.768, 6.54, 14.538], [8.167, 1.694, 17.743], [7.717, 0.793, 19.494], [1.702, 6.926, 14.751], [8.985, 8.57, 21.654], [4.533, 6.491, 17.833], [1.059, 6.584, 16.807], [7.796, 6.734, 17.24], [9.126, 8.516, 18.132], [7.451, 7.548, 22.426], [7.738, 5.673, 19.888], [8.601, 4.6, 21.413], [5.118, 1.447, 20.426], [2.74, 3.401, 14.987], [2.141, 1.607, 20.777], [4.321, 4.887, 20.004], [2.336, 8.171, 16.88], [1.756, 4.513, 21.256], [2.405, 9.989, 22.018], [7.91, 8.504, 19.944], [5.812, 3.369, 20.271], [3.868, 4.217, 13.587], [2.734, 8.95, 19.7], [1.818, 3.47, 18.604], [9.684, 6.26, 21.899], [3.6, 8.427, 21.488], [3.255, 8.31, 14.932], [1.029, 0.205, 16.596], [4.058, 3.147, 22.333], [4.918, 10.008, 21.979], [7.446, 2.787, 21.317], [5.198, -0.354, 18.453], [1.924, 6.156, 18.729], [8.586, 5.086, 18.204], [4.634, 3.098, 18.414], [8.812, 1.292, 21.196], [6.497, 1.543, 16.814], [-0.367, -0.158, 21.806], [1.305, 2.055, 15.625], [3.307, 4.709, 18.198], [6.254, -0.393, 20.353], [0.6, 5.787, 13.567], [9.251, 3.484, 17.22], [2.304, 6.84, 21.714], [1.114, -0.289, 20.285], [6.395, 2.091, 13.068], [0.72, 6.318, 20.507], [5.225, 8.261, 20.086], [-0.27, 1.402, 19.683], [9.93, 4.586, 19.806], [0.262, 8.286, 20.622], [4.031, 2.211, 15.756], [9.637, 1.192, 16.33], [4.707, 8.744, 16.221], [0.728, 9.749, 13.298], [6.765, 9.975, 15.611], [0.915, 3.852, 13.888], [2.934, 7.725, 10.364], [8.768, 7.667, 14.806], [6.157, 6.644, 16.06]]}, "run_times": ["melt and quench of 2 cells with the learned potential PET-MAD, 64 runs (152 atoms): 1,968 to 5,319 s each on 4 vCPUs (AMD EPYC, Intel Xeon).", "r²SCAN relaxation, 122 runs (152 atoms): 125 to 1,780 s each on 16 vCPUs (AMD EPYC, Intel Xeon).", "HSE06 single point, 4 runs (152 atoms): 335 to 426 s each on 16 vCPUs (AMD EPYC)."]}